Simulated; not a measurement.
{"formula": "MgO", "space_group": "P6_3/mmc", "property": "Bader charges", "method": {"name": "r²SCAN, with Bader's analysis of the density", "program": "our DFT code", "known_error": "In our tests on over 100 crystals, our DFT code's and VASP's mean charges of an element differed by 0.01 e in the median, and by about 0.3 e at most, in perchlorates, where our DFT code's match a calculation with all the electrons."}, "notes": ["A Bader charge is not an oxidation state: in a salt it's usually smaller, and in an alloy it also counts how the atoms share the space.", "Our own script averages the atoms' charges, and gives any maximum of the density on a bond between two like atoms of a non-metal or metalloid to those atoms.", "The remaining notes are on the crystal's structure and ground state.", "The gap in r²SCAN is typically 20 to 30% too narrow, by our tests."], "structure": {"cell": {"a": 2.965, "c": 29.46}, "sites": [["Mg", "2a", 0, 0, 0], ["Mg", "2b", 0, 0, 0.25], ["Mg", "4f", "1/3", "2/3", 0.0825], ["Mg", "4f", "1/3", "2/3", 0.6649], ["O", "4e", 0, 0, 0.1237], ["O", "4f", "1/3", "2/3", 0.2061], ["O", "4f", "1/3", "2/3", 0.5412]], "relaxed_in": "r²SCAN", "starting_structure": "a calculated one from the Alexandria database"}, "values": {"mean_charges_e": {"Mg": 1.74, "O": -1.74}, "mean_basin_volumes_Å3": {"Mg": 4.5, "O": 14.2}}, "ground_state": {"method": "r²SCAN", "program": "our DFT code", "energy_above_hull_meV_per_atom": 44, "magnetic_order": "none"}, "notes_on_the_results": {"notes": ["The remaining notes are on the crystal's structure and ground state.", "The crystal lies 44 meV per atom above another structure of this formula, a measured one (COD 9006768) in space group Fm-3m."]}, "run_times": {"this_property": ["Our DFT code, r²SCAN single point with Bader charges (24 atoms, 338 k-points): 18 s on 4 vCPUs (AMD EPYC)."]}}